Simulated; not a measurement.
{"formula": "Pb3Cr2(PO4)4", "space_group": "P2_1/c", "property": "altermagnetism and spin splitting", "method": {"name": "r²SCAN+U (U = 1 eV on Cr)", "program": "dft", "known_error": "Its classing of a given order agreed with a second analysis for all 137 antiferromagnets in our tests, and r²SCAN overstated the largest splitting by 40% in the one metal that we set against photoemission (Yang et al., arXiv:2405.12575)."}, "notes": ["These values belong to the calculated collinear order, which may well not be the real one, and another order would have others.", "In the calculated order, spins are opposed in all of the Cr–Cr pairs at 5.12 Å and in none at 5.28 Å. The real crystal's pattern can be another.", "The remaining notes are on the crystal's structure and ground state.", "In our tests on oxides, the gap in r²SCAN with a U missed measured ones by 0.5 eV on average, and was about as often too wide as too narrow.", "r²SCAN+U can choose the wrong magnetic order, or give one to a crystal that really has none."], "caution": "Some of these results are doubtful; see the notes after them.", "structure": {"cell": {"a": 8.97, "b": 9.004, "c": 9.311, "beta": 116.79}, "sites": [["Pb", "2a", 0, 0, 0], ["Pb", "4e", 0.2996, 0.2069, 0.5289], ["Cr", "4e", 0.248, 0.631, 0.2447], ["P", "4e", 0.0193, 0.6381, 0.8441], ["P", "4e", 0.4251, 0.5894, 0.6403], ["O", "4e", 0.0803, 0.0033, 0.7574], ["O", "4e", 0.0939, 0.7053, 0.7371], ["O", "4e", 0.1001, 0.2478, 0.6343], ["O", "4e", 0.1563, 0.5894, 0.0086], ["O", "4e", 0.3133, 0.0428, 0.1281], ["O", "4e", 0.3881, 0.0461, 0.7592], ["O", "4e", 0.3914, 0.6507, 0.4764], ["O", "4e", 0.4096, 0.7171, 0.7439]], "relaxed_in": "r²SCAN+U (U = 1 eV on Cr)", "starting_structure": "a measured one from the Crystallography Open Database"}, "values": {"is_altermagnet": true, "largest_spin_moment_within_a_sphere_μB": 2.43, "wave_type": "d", "mean_splitting_in_the_top_1_eV_of_filled_states_eV": 0.013, "mean_splitting_in_the_bottom_1_eV_of_empty_states_eV": 0.019, "largest_splitting_in_those_filled_states_eV": 0.085, "is_clearly_below_other_sorts_of_order": false, "best_other_order_less_best_altermagnet_meV_per_magnetic_atom": 0.0}, "ground_state": {"method": "r²SCAN+U", "program": "dft", "energy_above_hull_meV_per_atom": 0, "magnetic_order": "antiferromagnetic"}, "notes_on_the_results": {"notes": ["It is an altermagnet, of d-wave type. No translation or inversion takes one spin's atoms to the other's, but a twofold screw rotation does. So the two spins' bands are split, with a sign that changes across two surfaces through Γ. Of the orders that were searched, the best that isn't an altermagnet lies within 0.5 meV per Cr of it, which is too close to rank. That compares the best order of each sort on the structure and k-points of the search's rougher runs, and so leaves out what each gains by relaxing. An order that alternates from cell to cell is no altermagnet. For each of the 7 distinct ways to double the cell, the one that is most like this order was also run, with no atom moved from this order's own relaxed structure. The lowest of those, which alternates across the (100) planes, lies within 0.5 meV per Cr of it, which is too close to rank. The energy that is given for the best other order counts the lowest of the doubled cells too.", "The splittings leave out spin–orbit coupling, and are between each band and the same band of the other spin at its k-point. A mean splitting is over a mesh of 251 k-points that is skewed to keep off the planes where symmetry allows no splitting. The largest splitting found in the top 1 eV of the filled states is 0.085 eV, between −0.47 and −0.38 eV from the valence top, at a point near k = (0.51, 0.39, −0.34). Bands are paired in order of energy, which understates a splitting where they cross. Here k is in the reciprocal axes of the conventional cell."]}, "run_times": {"this_property": ["r²SCAN+U single point with band energies (50 atoms, 60 k-points, bands at 125 k-points, spin-polarised): 3.1 min on 16 vCPUs (AMD EPYC).", "r²SCAN+U single point, 8 runs (spin-polarised): from 48 s (50 atoms, 48 k-points) to 3.0 min (100 atoms, 24 k-points) on 16 vCPUs (AMD EPYC), summing to 17 min.", "Together these used 5.3 vCPU-hours."]}}